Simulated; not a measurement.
{"material": "amorphous C₅₇Si₂₇H₁₆ at 2.452 g/cm³", "family": "covalent amorphous films", "design": {"base": "C", "second": "Si", "second_percent": 27, "third": "H", "third_percent": 16, "fourth": null, "fourth_percent": 0, "packing": 94}, "nominal_atomic_percent": {"C": 57.0, "H": 16.0, "Si": 27.0}, "method": "One cell of this glass, which learned potentials quenched from the melt and DFT then relaxed. One cell's values scatter about the glass's. Springs hindered gas molecules from forming while it was hot, and where there is Si they also hinder any O from bonding to C or H. The density is an input. So fast a quench leaves far more dangling bonds than a real film has, and the composition may really crystallise or unmix. VASP then calculated the cells in r²SCAN+rVV10 at one k-point, without spin. A cell counts as relaxed if no force is over 0.15 eV/Å. A learned potential proposes how the ions follow a strain or a field, and directions in which it slides are pinned. That can leave one cell's modulus a fifth too high. The moduli are Voigt's averages, an upper bound. Neighbours are counted within 0.4 Å of the sum of their covalent radii but not across four-membered rings, and their means are over the atoms other than hydrogen. The mean bond length averages each kind of bond's median, and leaves out bonds to hydrogen. The formation energy is from the elements' crystals and molecules, whose runs had their own cutoff and k-meshes, with no correction. The electrons' responses are plain r²SCAN's. The spectrum is of independent electrons on a finer mesh, with the empty bands raised by HSE06's shift. The index is at 633 nm, from ε∞ in a finite field, with that spectrum's dispersion. A defect's absorption can pull a cell's index below √ε∞.", "check_against_measurements": {"summary": "Against measurements on deposited films, at their measured densities, this method's mean error, and its root-mean-square error in a change, were: Young's modulus 15% high and 31% (9 cases, and 4 with no value); index 31% high and 76% (10 cases, and 7 with no value); dielectric constant κ 4% low and 23% (13 cases, and 1 with no value). Over amorphous materials of all sorts, they were 1% high and 2% for 50 bond lengths, and 1% high and 13% for 53 coordination numbers. The index did no better than predicting no change. No formation energy or thermal conductivity was compared.", "properties": {"Young's modulus": {"bar": "missed, with an error in a change of 31%, against a bar of 22% and 143% for predicting no change", "least_change_taken_as_resolved": "37%"}, "dielectric constant κ": {"bar": "missed, with an error in a change of 23%, against a bar of 15% and 40% for predicting no change", "least_change_taken_as_resolved": "27%"}, "mean bond length": {"bar": "missed, with an error in a change of 2.7% among films, against a bar of 2% and 22% for predicting no change", "least_change_taken_as_resolved": "4%"}, "mean coordination number": {"bar": "missed, with an error in a change of 13% (15% among films), against a bar of 10% and 69% for predicting no change", "least_change_taken_as_resolved": "17%"}}, "failed": {"refractive index": "an error in a change of 76%, against a bar of 3.5% and 18% for predicting no change"}}, "atoms_in_the_cell": {"C": 65, "H": 18, "Si": 31}, "density_g_per_cm3": 2.452, "youngs_modulus_gpa": 223.387, "mean_coordination": 3.854, "mean_bond_length_angstrom": 1.794, "formation_energy_ev_per_atom": 0.326, "pressure_gpa": -1.669, "bulk_modulus_gpa": 124.526, "shear_modulus_gpa": 92.999, "hse06_gap_between_levels_at_gamma_ev": 0.276, "failures": ["It gave no response to a field. Its gap in r²SCAN is under 0.25 eV, which is too narrow for a finite field."], "structure_from_the_learned_potential": {"cubic_cell_side_angstrom": 10.418, "positions_angstrom": {"C": [[6.424, 1.092, 0.226], [7.29, 9.746, 8.872], [3.683, 3.454, 7.361], [0.87, 2.404, 3.127], [10.105, 7.374, 4.57], [7.801, 2.768, 8.632], [5.86, 3.799, 1.714], [6.701, 5.098, 1.32], [8.112, 5.213, 2.073], [6.456, 6.717, 8.951], [10.024, 3.267, 7.5], [5.485, 3.357, 4.377], [0.07, 2.095, 8.273], [0.081, 8.973, 2.873], [6.174, 4.894, 4.693], [10.014, 0.035, 4.41], [9.873, 2.132, 9.643], [3.992, 4.831, 3.411], [4.378, 4.289, 1.987], [0.965, 8.167, 4.958], [2.144, 1.948, 2.628], [2.748, 0.635, 2.885], [1.397, 4.144, 4.883], [0.136, 6.946, 7.685], [7.862, 0.365, 5.564], [4.272, 0.791, 2.723], [1.853, 9.702, 7.696], [4.062, 3.68, 4.306], [4.511, 0.4, 8.266], [8.118, 7.907, 0.484], [10.119, 9.97, 1.789], [6.263, 2.914, 2.984], [5.026, 8.973, 0.403], [0.757, 9.503, 4.173], [9.025, 4.817, 5.27], [8.989, 6.871, 7.542], [6.441, 3.396, 8.808], [0.76, 2.716, 4.767], [5.117, 5.765, 3.996], [9.242, 10.303, 5.499], [9.869, 7.77, 3.114], [9.809, 3.594, 10.271], [8.733, 3.854, 8.091], [9.481, 9.403, 6.604], [3.663, 10.025, 5.39], [5.66, 6.285, 1.537], [6.288, 5.182, 6.276], [7.693, 2.85, 3.508], [7.761, 0.482, 9.96], [6.957, 8.276, 5.982], [0.585, 3.781, 2.491], [5.775, 2.403, 5.517], [4.281, 5.55, 1.111], [1.693, 1.758, 5.604], [1.092, 4.812, 3.476], [8.959, 4.571, 9.432], [4.949, 8.081, 3.311], [2.959, 6.31, 1.352], [8.435, 1.734, 9.329], [4.204, 7.758, 6.784], [2.24, 7.415, 4.433], [7.068, 9.964, 2.578], [5.386, 6.827, 2.962], [3.773, 2.587, 10.255], [8.513, 2.205, 2.379]], "H": [[1.232, 3.834, 1.609], [0.42, 10.032, 0.967], [1.791, 9.529, 8.78], [2.313, 10.258, 2.261], [0.415, 3.978, 10.222], [10.345, 1.435, 10.33], [0.373, 4.061, 7.516], [4.388, 5.333, 0.04], [3.051, 7.356, 1.058], [3.42, 7.067, 7.115], [2.189, 5.866, 0.709], [3.267, 4.312, 7.904], [9.544, 5.479, 9.316], [3.384, 3.609, 10.143], [0.462, 6.905, 8.729], [10.287, 6.321, 0.94], [0.653, 6.107, 7.196], [4.619, 6.256, 4.835]], "Si": [[5.641, 2.706, 10.345], [9.072, 6.811, 1.662], [0.136, 5.592, 4.788], [0.687, 8.579, 6.841], [7.58, 2.089, 5.253], [3.623, 2.514, 1.749], [6.764, 9.678, 4.498], [4.961, 0.725, 4.656], [3.474, 1.866, 8.52], [8.341, 9.634, 1.126], [7.678, 9.756, 7.101], [2.892, 3.29, 5.627], [3.827, 8.22, 4.884], [3.695, 9.596, 7.205], [5.512, 3.594, 7.09], [7.971, 7.834, 9.03], [5.528, 10.185, 9.601], [9.57, 3.093, 5.691], [7.075, 5.045, 9.717], [8.744, 7.817, 5.939], [6.863, 1.312, 2.045], [2.192, 0.244, 4.599], [7.833, 4.675, 3.88], [9.296, 3.735, 1.642], [9.899, 1.093, 2.877], [5.192, 9.561, 2.105], [6.057, 7.56, 0.234], [1.438, 1.154, 7.466], [5.868, 6.978, 6.998], [2.472, 6.021, 3.182], [8.163, 5.219, 6.858]]}}, "structure_relaxed_by_dft": {"cubic_cell_side_angstrom": 10.418, "positions_angstrom": {"C": [[6.434, 1.084, 0.222], [7.267, 9.75, 8.875], [3.684, 3.447, 7.345], [0.875, 2.426, 3.145], [10.105, 7.378, 4.59], [7.811, 2.772, 8.635], [5.87, 3.806, 1.735], [6.697, 5.107, 1.329], [8.112, 5.221, 2.068], [6.431, 6.715, 8.936], [10.039, 3.265, 7.516], [5.51, 3.365, 4.378], [0.087, 2.097, 8.291], [0.086, 8.951, 2.856], [6.156, 4.872, 4.693], [10.042, 0.026, 4.395], [9.881, 2.124, 9.638], [4.011, 4.839, 3.404], [4.402, 4.297, 1.976], [0.957, 8.18, 4.959], [2.178, 1.992, 2.672], [2.749, 0.65, 2.858], [1.385, 4.134, 4.893], [0.142, 6.951, 7.719], [7.879, 0.351, 5.54], [4.273, 0.798, 2.726], [1.852, 9.719, 7.708], [4.074, 3.657, 4.285], [4.495, 0.407, 8.277], [8.089, 7.905, 0.471], [10.123, 9.949, 1.762], [6.264, 2.908, 2.991], [4.961, 8.963, 0.397], [0.762, 9.48, 4.15], [9.023, 4.813, 5.297], [8.99, 6.872, 7.559], [6.443, 3.409, 8.807], [0.743, 2.708, 4.758], [5.1, 5.757, 3.997], [9.251, 10.287, 5.477], [9.844, 7.774, 3.123], [9.832, 3.596, 10.262], [8.749, 3.84, 8.098], [9.48, 9.412, 6.619], [3.665, 10.037, 5.392], [5.656, 6.286, 1.545], [6.284, 5.176, 6.274], [7.717, 2.858, 3.52], [7.766, 0.481, 9.955], [6.947, 8.277, 5.979], [0.593, 3.789, 2.499], [5.793, 2.386, 5.523], [4.292, 5.559, 1.108], [1.674, 1.742, 5.597], [1.093, 4.807, 3.496], [8.964, 4.574, 9.439], [4.941, 8.086, 3.322], [2.957, 6.309, 1.349], [8.421, 1.72, 9.315], [4.188, 7.762, 6.796], [2.242, 7.434, 4.442], [7.054, 9.95, 2.579], [5.382, 6.828, 2.974], [3.764, 2.606, 10.254], [8.516, 2.192, 2.357]], "H": [[1.238, 3.842, 1.608], [0.428, 10.008, 0.936], [1.806, 9.558, 8.799], [2.299, 10.29, 2.224], [0.446, 3.975, 10.206], [10.323, 1.407, 10.332], [0.414, 4.035, 7.495], [4.403, 5.341, 0.029], [3.05, 7.365, 1.074], [3.401, 7.074, 7.147], [2.191, 5.875, 0.688], [3.259, 4.305, 7.893], [9.545, 5.484, 9.299], [3.421, 3.647, 10.141], [0.456, 6.913, 8.773], [10.297, 6.368, 0.94], [0.661, 6.101, 7.239], [4.601, 6.244, 4.847]], "Si": [[5.649, 2.698, 10.34], [9.058, 6.817, 1.658], [0.134, 5.595, 4.804], [0.686, 8.577, 6.861], [7.597, 2.07, 5.237], [3.639, 2.543, 1.741], [6.768, 9.657, 4.483], [4.961, 0.728, 4.642], [3.479, 1.89, 8.532], [8.341, 9.635, 1.111], [7.68, 9.774, 7.104], [2.88, 3.278, 5.628], [3.845, 8.222, 4.909], [3.694, 9.599, 7.201], [5.531, 3.586, 7.087], [7.952, 7.812, 9.013], [5.52, 10.175, 9.618], [9.568, 3.082, 5.699], [7.075, 5.064, 9.726], [8.742, 7.817, 5.952], [6.863, 1.309, 2.053], [2.183, 0.229, 4.591], [7.843, 4.683, 3.88], [9.3, 3.733, 1.642], [9.909, 1.078, 2.864], [5.183, 9.551, 2.1], [6.042, 7.568, 0.24], [1.434, 1.141, 7.442], [5.858, 6.965, 7.002], [2.473, 6.02, 3.18], [8.165, 5.225, 6.877]]}}, "run_times": ["melt and quenches on learned NEPs in LAMMPS, and an anneal on PET-MAD-S 1.6, 6 runs (111 to 114 atoms): 7,466 to 10,646 s each on 4 vCPUs (AMD EPYC).", "r²SCAN+rVV10 relaxation in VASP, 6 runs (111 to 114 atoms): 311 to 861 s each on 16 vCPUs (AMD EPYC, Intel Xeon).", "r²SCAN response to a field in VASP, with no result, 2 runs: 60 to 75 s each on 16 vCPUs (AMD EPYC, Intel Xeon).", "r²SCAN+rVV10 elastic constants in VASP, 6 runs (111 to 114 atoms): 592 to 1,262 s each on 16 vCPUs (AMD EPYC, Intel Xeon).", "HSE06 levels in VASP, 4 runs (111 to 114 atoms): 69 to 834 s each on 16 vCPUs (AMD EPYC, Intel Xeon).", "r²SCAN optical spectrum in VASP, 4 runs (111 to 114 atoms): 361 to 676 s each on 16 vCPUs (AMD EPYC, Intel Xeon).", "r²SCAN response to a field in VASP, 2 runs (111 to 112 atoms): 955 to 1,531 s each on 16 vCPUs (Intel Xeon).", "a step, with no result: 8,208 s on 16 vCPUs (AMD EPYC).", "r²SCAN+rVV10 force constants in VASP, 2 runs (111 to 112 atoms): 818 to 976 s each on 16 vCPUs (AMD EPYC)."]}